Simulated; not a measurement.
{"step": "cyclo[CH(SiI3)CHCHCHCH]* → (Cp)* + SiI3*", "abbreviations": {"Cp": "cyclopentadienyl, C5H5"}, "face": "Mo₃Si(110)", "about": "Part of a network of reactions for the thermal atomic layer deposition of Mo3Si on itself. The slab was cut from the crystal at rev-vdW-DF2's lattice (a = 4.891 Å), and is 6.7 Å thick, with its lowest 44% of atoms held and Si outermost. In rev-vdW-DF2 it had the lowest surface energy of 15 endings of 5 low-index faces that aren't polar, each in its smallest cell, at chemical potentials midway between those of the film's equilibria with its two neighbouring solids. In rev-vdW-DF2's tests of this slab with Cl, CO and an adatom, a finer k-mesh than the energies' moved an energy of adsorption by up to 0.008 eV (0.5%), a wider cell (where the site was the same) by 0.005 eV (0.3%), and more held layers by 0.05 eV (3.1%), where the percentages are of those energies' mean size.", "method": "Plane-wave PAW DFT in our DFT code. rev-vdW-DF2 made the structures and vibrations, from starts that learned potentials proposed, and r²SCAN+rVV10, optB88-vdW and RPBE are single points on those structures. optB88-vdW is close kin to rev-vdW-DF2, so their agreement shows little, and RPBE has no dispersion, so it binds large fragments too weakly. A star marks what is adsorbed. Each fragment is alone in its cell on a clean face, where a film that grows is crowded and rough. Energies are electronic, with no zero-point energy unless they say so. The slab is Mo48Si24, with its lowest 32 atoms held, in a cell of 1.35 nm² by 25 Å, with a dipole correction. Its k-mesh is 2×2 shifted for structures and 3×3 shifted for energies, which are extrapolated from a Gaussian smearing of 0.2 eV. Each energy had a search for lower electronic states. rev-vdW-DF2's also tested for a magnet, and the other methods have spin only where it found one. Wavenumbers are with the slab held still, so by the reduced mass the stretch of a bond to one of its atoms is too low, by up to about half where that atom is much the lighter. Reactants and products are each at their lowest found, and apart, from runs that aren't among those timed here. For a metal complex that any cycle doses, a whole silane, H2, O2, O3 and N2O, that is only among the forms in which it lands from the gas. Free molecules and solids were relaxed in rev-vdW-DF2 too, in cells and meshes of their own, and each method has one cutoff for them and the slab. Atoms count as bonded within 1.22 times the sum of their covalent radii plus 0.1 Å, and hollows of different stacking aren't told apart.", "search": "The learned potential PET-MAD began 18 scans and 40 guesses with the bonds half made, and refined the lowest, which it also tried at 24 other places. Another learned potential climbed from 32 copies of the lowest tops. DFT tried 2 of the lowest paths, and a lower one may exist. Moves between sites and conformers are taken to be faster than the step. One calculator jumped between all these structures, which is the likely cause of any warning on its trajectory's energy.", "known_errors": ["Against 15 barriers of small molecules on Ru, Rh, Ir and NiAl, derived from measurements (three are those of functionals that match molecular beams, one of them RPBE), the mean absolute error was 0.41 eV (46% of the mean size) in rev-vdW-DF2, 0.50 (55%) in r²SCAN+rVV10, 0.35 (39%) in optB88-vdW and 0.16 (18%) in RPBE. On average rev-vdW-DF2 put the 7 from the gas 0.56 eV (77%) too low, the 5 splittings on the surface 0.29 eV (31%) too low and the 3 recombinations 0.28 eV (22%) too high. In rev-vdW-DF2, 29 differences between them of over 0.2 eV (0.87 on average) were 58% off, and 86% had the right sign. So rev-vdW-DF2 missed our pass mark (0.2 eV and 25%, with differences under 50% off and 85% right in sign). RPBE met it. Trends between faces are barely tested. No measured case had a halogen, a precursor or a large ligand, or was on Mo or a silicide.", "A random 162 steps were searched again on PET-MAD alone, about three times as hard and from another seed. In rev-vdW-DF2 its top was over 0.1 eV lower (about 14% of a typical barrier) in 24, and that much higher in 11. Only 10 of the lower ones were converged saddles that lead to the products, and those were at most 0.5 eV lower.", "As a test of the program alone, VASP made r²SCAN+rVV10 single points on the same structures for 1099 steps of smaller fragments without spin. Its barriers differed from our DFT code's by a mean 0.004 eV (0.6% of their mean size), and by at most 0.03."], "outcome": "The top is a saddle that was converged on DFT's forces, with a negative curvature along its mode. DFT relaxations from its two sides gave the structures before and after it. Those could stop at 0.05 eV/Å, so either may be a shelf and no true minimum.", "top_above_the_reactants_eV": {"rev-vdW-DF2": 0.44, "r²SCAN+rVV10": 0.65, "optB88-vdW": 0.43, "RPBE": 0.94, "range": "0.51 eV, 83% of their mean size (0.22 eV without RPBE)"}, "top_above_the_free_molecule_eV": {"rev-vdW-DF2": -1.92, "r²SCAN+rVV10": -1.66, "optB88-vdW": -1.94, "RPBE": 0.36, "range": "2.30 eV, 156% of their mean size (0.28 eV without RPBE)", "signs": "differ, but only by RPBE's"}, "reaction_energy_eV": {"rev-vdW-DF2": -0.62, "r²SCAN+rVV10": -0.6, "optB88-vdW": -0.6, "RPBE": -0.57, "range": "0.05 eV, 8% of their mean size (0.02 eV without RPBE)", "signs": "agree"}, "rates": {"about": "By transition-state theory, at kT/h over the highest in free energy of the top and the two sides, with no tunnelling, diffusion or count of equivalent paths. Where two fragments meet, a constant is per site, and is to be multiplied by both coverages. The adsorbate's atoms vibrate harmonically on a rigid slab, with imaginary modes and those under 50 cm⁻¹ raised to that, which understates the entropy of what is loosely bound.", "°C": [200, 300, 400], "forward": {"rev-vdW-DF2_zero_point_change_to_the_top_eV": -0.06, "rev-vdW-DF2_prefactor_over_the_top_at_300_°C_per_s": "3.6e+12", "log10_rate_constant_per_s": {"rev-vdW-DF2": [8.5, 9.2, 9.8], "r²SCAN+rVV10": [6.2, 7.4, 8.2], "optB88-vdW": [8.6, 9.3, 9.9], "RPBE": [3.2, 4.9, 6.1], "range": [5.4, 4.4, 3.8], "range_without_RPBE": [2.4, 1.9, 1.7]}}, "backward": {"rev-vdW-DF2_zero_point_change_to_the_top_eV": -0.05, "rev-vdW-DF2_prefactor_over_the_top_at_300_°C_per_s": "2.9e+12", "log10_rate_constant_per_s": {"rev-vdW-DF2": [1.6, 3.6, 4.9], "r²SCAN+rVV10": [-0.3, 1.9, 3.5], "optB88-vdW": [2.1, 3.9, 5.2], "RPBE": [-3.1, -0.3, 1.6], "range": [5.2, 4.2, 3.6], "range_without_RPBE": [2.4, 2.0, 1.7]}}, "from_the_gas": {"about": "Of an ideal gas that is trapped at every collision, and then either leaves or takes this step, on 15 sites a nm².", "collisions_per_site_and_s_at_10_Pa": [3700.0, 3400.0, 3100.0], "log10_chance_per_collision": {"rev-vdW-DF2": [0.0, 0.0, 0.0], "r²SCAN+rVV10": [0.0, 0.0, 0.0], "optB88-vdW": [0.0, 0.0, 0.0], "RPBE": [-9.8, -9.0, -8.4], "range": [9.8, 9.0, 8.4], "range_without_RPBE": [0.0, 0.0, 0.0]}}}, "in_rev-vdW-DF2": {"apart": {"cyclo[CH(SiI3)CHCHCHCH]*": "I to 1 Mo (×3); Si to 1 Si", "(Cp)*": "C to 1 Mo; C to 1 Si", "SiI3*": "Si to 1 Mo; I to 1 Mo (×2)"}, "along_the_path": {"before": {"eV_against_the_top_on_the_structures_mesh": -0.44, "parting_Si2–C5_Å": 1.99, "bonded": "I to 1 Mo (×3); Si to 1 Si"}, "top": {"eV_against_the_top_on_the_structures_mesh": 0.0, "parting_Si2–C5_Å": 2.53, "bonded": "I to 1 Mo (×3); Si to 1 Si; C to 1 Mo"}, "after": {"eV_against_the_top_on_the_structures_mesh": -0.28, "parting_Si2–C5_Å": 3.26, "bonded": "I to 1 Mo (×3); Si to 1 Si; C to 1 Mo; C to 1 Si"}}, "at_the_top": {"bonds_to_the_slab_Å": {"I1–Mo(s)": [2.85], "Si2–Si(s)": [2.38], "I3–Mo(s)": [2.86], "I4–Mo(s)": [2.88], "C9–Mo(s)": [2.5]}, "own_bonds_Å": {"I1–Si2": 2.86, "Si2–I3": 2.77, "Si2–I4": 2.84, "C5–C7": 1.42, "C7–C9": 1.42, "C9–C11": 1.46, "C5–C13": 1.44, "C11–C13": 1.39}, "bader_charge_e": -0.82, "bader_charges_e": {"I1": -0.34, "Si2": 0.58, "I3": -0.33, "I4": -0.36, "C5": -0.16, "C7": -0.04, "C9": -0.21, "C11": -0.11, "C13": -0.04}, "work_function_eV": {"clean": 4.7, "with_it": 4.56}, "d_band_centre_of_the_bonded_atoms_when_clean_eV": -0.28, "largest_move_of_a_slab_atom_Å": 0.2, "wavenumbers_cm-1": "139i 35 39 46 69 70 86 91 95 97 102 115 123 137 168 190 205 289 563 587 596 706 752 796 805 843 865 957 996 1029 1047 1094 1216 1316 1324 1388 1430 2970 3073 3110 3113 3140", "structure_Å": "I1 0.00 0.00 2.39; Si2 1.56 2.40 2.35; I3 -0.84 3.80 2.32; I4 3.86 0.75 2.34; C5 2.77 4.35 3.42; H6 2.72 3.64 4.25; C7 3.92 4.53 2.61; H8 4.74 3.81 2.52; C9 3.88 5.81 2.02; H10 4.81 6.35 1.81; C11 2.69 6.47 2.55; H12 2.48 7.54 2.48; C13 2.02 5.58 3.38; H14 1.11 5.79 3.93; Mo(s) 0.14 0.23 -0.45; Si(s) 1.76 2.52 -0.02; Mo(s) -0.68 3.40 -0.50; Mo(s) 3.41 0.53 -0.50; Mo(s) 4.17 5.91 -0.46"}}, "run_times": ["a search for a fragment's poses with the learned potential PET-MAD (86 atoms): 947 s on 16 vCPUs (AMD EPYC).", "a search for a step's saddles with the learned potential PET-MAD (86 atoms): 1,119 s on 16 vCPUs (Intel Xeon).", "rev-vdW-DF2 search for a saddle and its ends in our DFT code, with the learned potential PET-MAD choosing the steps (86 atoms): 975 s on 16 vCPUs (AMD EPYC).", "rev-vdW-DF2 relaxation of a slab in our DFT code (72 atoms): 31 s on 16 vCPUs (AMD EPYC).", "rev-vdW-DF2 single point on a slab in our DFT code, with a search for lower electronic states, 3 runs (72 to 86 atoms): 15 to 730 s each on 16 vCPUs (AMD EPYC, Intel Xeon).", "r²SCAN+rVV10 single point on a slab in our DFT code, with a search for lower electronic states, 2 runs (72 to 86 atoms): 108 to 600 s each on 16 vCPUs (AMD EPYC, Intel Xeon).", "optB88-vdW single point on a slab in our DFT code, with a search for lower electronic states, 2 runs (72 to 86 atoms): 43 to 54 s each on 16 vCPUs (AMD EPYC).", "RPBE single point on a slab in our DFT code, with a search for lower electronic states, 2 runs (72 to 86 atoms): 35 to 170 s each on 16 vCPUs (AMD EPYC, Intel Xeon).", "searches for saddles and their ends with a learned potential, and not DFT (86 atoms): 54 s on one shared H100.", "rev-vdW-DF2 force constants of an adsorbate by finite differences in our DFT code, 3 runs (86 atoms): 580 to 651 s each on 16 vCPUs (AMD EPYC, Intel Xeon)."]}